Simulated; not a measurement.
{"series": "F on S in 2H-WS₂", "what_changes": "the dopant's concentration, and with it the shape of its ordered array", "about": "These values are gathered from the members' own records, and the series may have further members that aren't given here. A pair of members is compared in the methods that have both. The methods disagree on it if two put it in opposite orders, each by more than any stated margin, and it's otherwise too close to tell if one is within that margin. Signs are counted likewise. A percentage is null where the mean size is within the margin. Agreement between methods doesn't show that they're right.", "quantities": [{"quantity": "free electrons for each dopant, with holes negative", "methods_and_checks": ["Plane-wave PAW calculations in VASP 6.6.1 (our patched build) of ordered supercells with the undoped lattice, on r²SCAN's structures (with rVV10 in a layered host), with no spin–orbit coupling. Our own script unfolds their bands onto the host's."], "members": [{"member": "1% of the S sites (3.7×10²⁰ cm⁻³)", "note": "It lowers its site's symmetry to the point group m. Another site or form lies close, and the other methods might prefer it. In r²SCAN, TASK and LAK it has a moment. In r²SCAN a band edge isn't well defined. In TASK and LAK other states lie between the host's edges, so the cell's own gap is narrower.", "r²SCAN": 0.0, "TASK": 0.0, "LAK": 0.0}, {"member": "2.08% of the S sites (7.7×10²⁰ cm⁻³)", "note": "It lowers its site's symmetry to the point group m. Another site or form lies close, and the other methods might prefer it. In r²SCAN, TASK and LAK it has a moment. In r²SCAN, TASK and LAK other states lie between the host's edges, so the cell's own gap is narrower.", "r²SCAN": 0.0, "TASK": 0.0, "LAK": 0.0}, {"member": "6.25% of the S sites (2.3×10²¹ cm⁻³)", "note": "It lowers its site's symmetry to the point group m. Another site or form lies close, and the other methods might prefer it. In HSE06, r²SCAN, TASK and LAK it has a moment. In TASK a band edge isn't well defined. In HSE06, r²SCAN and LAK other states lie between the host's edges, so the cell's own gap is narrower.", "HSE06": 0.0, "r²SCAN": 0.0, "TASK": 0.0, "LAK": 0.0}], "agreement": {"margin": 0.15, "all methods": {"on_each_member's_sign": {"agree": 0, "disagree": 0, "too_close_to_tell": 3}, "on_each_pair's_order": {"agree": 0, "disagree": 0, "too_close_to_tell": 3}}, "TASK against r²SCAN": {"on_each_member's_sign": {"agree": 0, "disagree": 0, "too_close_to_tell": 3}, "on_each_pair's_order": {"agree": 0, "disagree": 0, "too_close_to_tell": 3}, "mean_difference": 0.0, "mean_absolute_difference_as_percent_of_the_mean_size": null, "mean_absolute_difference_in_changes_between_members_as_percent_of_their_mean_size": null}, "LAK against r²SCAN": {"on_each_member's_sign": {"agree": 0, "disagree": 0, "too_close_to_tell": 3}, "on_each_pair's_order": {"agree": 0, "disagree": 0, "too_close_to_tell": 3}, "mean_difference": 0.0, "mean_absolute_difference_as_percent_of_the_mean_size": null, "mean_absolute_difference_in_changes_between_members_as_percent_of_their_mean_size": null}}}, {"quantity": "the gap between the cell's own filled and empty bands, at the undoped lattice, in eV", "methods_and_checks": ["Plane-wave PAW calculations in VASP 6.6.1 (our patched build) of ordered supercells with the undoped lattice, on r²SCAN's structures (with rVV10 in a layered host), with no spin–orbit coupling. Our own script unfolds their bands onto the host's. It's over the k-points that were run, and counts the dopant's own bands. It's negative where they overlap, and isn't given where the carriers are clearly free or a band is partly filled."], "members": [{"member": "1% of the S sites (3.7×10²⁰ cm⁻³)", "note": "It lowers its site's symmetry to the point group m. Another site or form lies close, and the other methods might prefer it. In r²SCAN, TASK and LAK it has a moment. In r²SCAN a band edge isn't well defined. In TASK and LAK other states lie between the host's edges, so the cell's own gap is narrower.", "r²SCAN": 0.772, "TASK": 1.011, "LAK": 1.019}, {"member": "2.08% of the S sites (7.7×10²⁰ cm⁻³)", "note": "It lowers its site's symmetry to the point group m. Another site or form lies close, and the other methods might prefer it. In r²SCAN, TASK and LAK it has a moment. In r²SCAN, TASK and LAK other states lie between the host's edges, so the cell's own gap is narrower.", "r²SCAN": 0.678, "TASK": 0.894, "LAK": 0.926}, {"member": "6.25% of the S sites (2.3×10²¹ cm⁻³)", "note": "It lowers its site's symmetry to the point group m. Another site or form lies close, and the other methods might prefer it. In HSE06, r²SCAN, TASK and LAK it has a moment. In TASK a band edge isn't well defined. In HSE06, r²SCAN and LAK other states lie between the host's edges, so the cell's own gap is narrower.", "HSE06": 1.112, "r²SCAN": 0.528, "TASK": 0.778, "LAK": 0.81}], "agreement": {"margin": 0.01, "all methods": {"on_each_member's_sign": {"agree": 3, "disagree": 0}, "on_each_pair's_order": {"agree": 3, "disagree": 0}}, "TASK against r²SCAN": {"on_each_member's_sign": {"agree": 3, "disagree": 0}, "on_each_pair's_order": {"agree": 3, "disagree": 0}, "mean_difference": 0.235, "mean_absolute_difference_as_percent_of_the_mean_size": 35.6, "mean_absolute_difference_in_changes_between_members_as_percent_of_their_mean_size": 13.9}, "LAK against r²SCAN": {"on_each_member's_sign": {"agree": 3, "disagree": 0}, "on_each_pair's_order": {"agree": 3, "disagree": 0}, "mean_difference": 0.259, "mean_absolute_difference_as_percent_of_the_mean_size": 39.3, "mean_absolute_difference_in_changes_between_members_as_percent_of_their_mean_size": 14.3}}}, {"quantity": "the change in the gap between the host's band edges, at the undoped lattice, in eV", "methods_and_checks": ["Plane-wave PAW calculations in VASP 6.6.1 (our patched build) of ordered supercells with the undoped lattice, on r²SCAN's structures (with rVV10 in a layered host), with no spin–orbit coupling. Our own script unfolds their bands onto the host's. None of these functionals has the carriers' dynamical screening, which narrows a real doped crystal's gap, and only the hybrid has part of their exchange. The gap's narrowing by carriers missed our check: for Si in β-Ga₂O₃ and Zn in GaAs, HSE06 gave only about 12% of that inferred from measurements, and the meta-GGAs about 5%. For 11 isovalent dopants in tetrahedral hosts and In₂O₃, HSE06's change of gap, with the lattice free, always had the measured sign, and a median error of 0.02 eV, or 18% (15 to 34% in the meta-GGAs). It missed our check on the differences between one host's dopants. The array's shape matters. For 147 dopants in two shapes of cell, scaled to one concentration, r²SCAN's change of gap differed by a median of 0.012 eV (28% of it), and for one in ten by over 0.04 eV, or more than its own size. The edges are the host's own, at Γ and at 0.53 of the way from Γ to K, and each is the mean of any states that the dopant splits, at one k-point of the cell. Its own states, a split-off one or another valley may lie further into the gap."], "members": [{"member": "1% of the S sites (3.7×10²⁰ cm⁻³)", "note": "It lowers its site's symmetry to the point group m. Another site or form lies close, and the other methods might prefer it. In r²SCAN, TASK and LAK it has a moment. In r²SCAN a band edge isn't well defined. In TASK and LAK other states lie between the host's edges, so the cell's own gap is narrower.", "TASK": -0.016, "LAK": -0.015}, {"member": "2.08% of the S sites (7.7×10²⁰ cm⁻³)", "note": "It lowers its site's symmetry to the point group m. Another site or form lies close, and the other methods might prefer it. In r²SCAN, TASK and LAK it has a moment. In r²SCAN, TASK and LAK other states lie between the host's edges, so the cell's own gap is narrower.", "r²SCAN": 0.0, "TASK": 0.014, "LAK": 0.004}, {"member": "6.25% of the S sites (2.3×10²¹ cm⁻³)", "note": "It lowers its site's symmetry to the point group m. Another site or form lies close, and the other methods might prefer it. In HSE06, r²SCAN, TASK and LAK it has a moment. In TASK a band edge isn't well defined. In HSE06, r²SCAN and LAK other states lie between the host's edges, so the cell's own gap is narrower.", "HSE06": 0.038, "r²SCAN": 0.018, "LAK": 0.029}], "agreement": {"margin": 0.01, "all methods": {"on_each_member's_sign": {"agree": 2, "disagree": 0, "too_close_to_tell": 1}, "on_each_pair's_order": {"agree": 2, "disagree": 0}}, "TASK against LAK": {"on_each_member's_sign": {"agree": 1, "disagree": 0, "too_close_to_tell": 1}, "on_each_pair's_order": {"agree": 1, "disagree": 0}, "mean_difference": 0.0045, "mean_absolute_difference_as_percent_of_the_mean_size": null, "mean_absolute_difference_in_changes_between_members_as_percent_of_their_mean_size": 57.9}, "r²SCAN against LAK": {"on_each_member's_sign": {"agree": 1, "disagree": 0, "too_close_to_tell": 1}, "on_each_pair's_order": {"agree": 1, "disagree": 0}, "mean_difference": -0.0075, "mean_absolute_difference_as_percent_of_the_mean_size": 45.5, "mean_absolute_difference_in_changes_between_members_as_percent_of_their_mean_size": 28.0}}}, {"quantity": "the change in the gap once the lattice is free, in eV", "methods_and_checks": ["Plane-wave PAW calculations in VASP 6.6.1 (our patched build) of ordered supercells with the undoped lattice, on r²SCAN's structures (with rVV10 in a layered host), with no spin–orbit coupling. Our own script unfolds their bands onto the host's. None of these functionals has the carriers' dynamical screening, which narrows a real doped crystal's gap, and only the hybrid has part of their exchange. The gap's narrowing by carriers missed our check: for Si in β-Ga₂O₃ and Zn in GaAs, HSE06 gave only about 12% of that inferred from measurements, and the meta-GGAs about 5%. For 11 isovalent dopants in tetrahedral hosts and In₂O₃, HSE06's change of gap, with the lattice free, always had the measured sign, and a median error of 0.02 eV, or 18% (15 to 34% in the meta-GGAs). It missed our check on the differences between one host's dopants. The array's shape matters. For 147 dopants in two shapes of cell, scaled to one concentration, r²SCAN's change of gap differed by a median of 0.012 eV (28% of it), and for one in ten by over 0.04 eV, or more than its own size. The edges are the host's own, at Γ and at 0.53 of the way from Γ to K, and each is the mean of any states that the dopant splits, at one k-point of the cell. Its own states, a split-off one or another valley may lie further into the gap. To that is added the undoped host's change of gap, in r²SCAN+rVV10, under the strain that would free the doped cell."], "members": [{"member": "1% of the S sites (3.7×10²⁰ cm⁻³)", "note": "It lowers its site's symmetry to the point group m. Another site or form lies close, and the other methods might prefer it. In r²SCAN, TASK and LAK it has a moment. In r²SCAN a band edge isn't well defined. In TASK and LAK other states lie between the host's edges, so the cell's own gap is narrower.", "TASK": -0.016, "LAK": -0.016}, {"member": "2.08% of the S sites (7.7×10²⁰ cm⁻³)", "note": "It lowers its site's symmetry to the point group m. Another site or form lies close, and the other methods might prefer it. In r²SCAN, TASK and LAK it has a moment. In r²SCAN, TASK and LAK other states lie between the host's edges, so the cell's own gap is narrower.", "r²SCAN": -0.002, "TASK": 0.011, "LAK": 0.001}, {"member": "6.25% of the S sites (2.3×10²¹ cm⁻³)", "note": "It lowers its site's symmetry to the point group m. Another site or form lies close, and the other methods might prefer it. In HSE06, r²SCAN, TASK and LAK it has a moment. In TASK a band edge isn't well defined. In HSE06, r²SCAN and LAK other states lie between the host's edges, so the cell's own gap is narrower.", "HSE06": 0.026, "r²SCAN": 0.006, "LAK": 0.017}], "agreement": {"margin": 0.01, "all methods": {"on_each_member's_sign": {"agree": 1, "disagree": 0, "too_close_to_tell": 2}, "on_each_pair's_order": {"agree": 1, "disagree": 0, "too_close_to_tell": 1}}, "TASK against LAK": {"on_each_member's_sign": {"agree": 1, "disagree": 0, "too_close_to_tell": 1}, "on_each_pair's_order": {"agree": 1, "disagree": 0}, "mean_difference": 0.005, "mean_absolute_difference_as_percent_of_the_mean_size": null, "mean_absolute_difference_in_changes_between_members_as_percent_of_their_mean_size": 58.8}, "r²SCAN against LAK": {"on_each_member's_sign": {"agree": 0, "disagree": 0, "too_close_to_tell": 2}, "on_each_pair's_order": {"agree": 0, "disagree": 0, "too_close_to_tell": 1}, "mean_difference": -0.007, "mean_absolute_difference_as_percent_of_the_mean_size": null, "mean_absolute_difference_in_changes_between_members_as_percent_of_their_mean_size": 50.0}}}, {"quantity": "the lattice's mean linear strain over the dopants' density, in Å³", "methods_and_checks": ["r²SCAN+rVV10 in VASP 6.6.1 (our patched build): the stress of an ordered supercell, relaxed at the undoped lattice, over the host's stiffness. Against measured lattices, for 17 dopants in Si, Ge, diamond, GaAs, GaSb and two oxides, the median error in the strain over the dopants' density was 0.25 Å³, or 9%, with every sign right, which passed our check. In those oxides, Nb's in SrTiO₃ was 1% too large, and Sn's in In₂O₃ 37% too small. It has no layered host."], "members": [{"member": "1% of the S sites (3.7×10²⁰ cm⁻³)", "note": "It lowers its site's symmetry to the point group m. Another site or form lies close, and the other methods might prefer it. In r²SCAN, TASK and LAK it has a moment. In r²SCAN a band edge isn't well defined. In TASK and LAK other states lie between the host's edges, so the cell's own gap is narrower.", "r²SCAN+rVV10": -1.12}, {"member": "2.08% of the S sites (7.7×10²⁰ cm⁻³)", "note": "It lowers its site's symmetry to the point group m. Another site or form lies close, and the other methods might prefer it. In r²SCAN, TASK and LAK it has a moment. In r²SCAN, TASK and LAK other states lie between the host's edges, so the cell's own gap is narrower.", "r²SCAN+rVV10": -1.15}, {"member": "6.25% of the S sites (2.3×10²¹ cm⁻³)", "note": "It lowers its site's symmetry to the point group m. Another site or form lies close, and the other methods might prefer it. In HSE06, r²SCAN, TASK and LAK it has a moment. In TASK a band edge isn't well defined. In HSE06, r²SCAN and LAK other states lie between the host's edges, so the cell's own gap is narrower.", "r²SCAN+rVV10": -1.2}]}, {"quantity": "the strain across c over the dopants' density, in Å³", "methods_and_checks": ["r²SCAN+rVV10 in VASP 6.6.1 (our patched build): the stress of an ordered supercell, relaxed at the undoped lattice, over the host's stiffness. Against measured lattices, for 17 dopants in Si, Ge, diamond, GaAs, GaSb and two oxides, the median error in the strain over the dopants' density was 0.25 Å³, or 9%, with every sign right, which passed our check. In those oxides, Nb's in SrTiO₃ was 1% too large, and Sn's in In₂O₃ 37% too small. It has no layered host."], "members": [{"member": "1% of the S sites (3.7×10²⁰ cm⁻³)", "note": "It lowers its site's symmetry to the point group m. Another site or form lies close, and the other methods might prefer it. In r²SCAN, TASK and LAK it has a moment. In r²SCAN a band edge isn't well defined. In TASK and LAK other states lie between the host's edges, so the cell's own gap is narrower.", "r²SCAN+rVV10": -1.35}, {"member": "2.08% of the S sites (7.7×10²⁰ cm⁻³)", "note": "It lowers its site's symmetry to the point group m. Another site or form lies close, and the other methods might prefer it. In r²SCAN, TASK and LAK it has a moment. In r²SCAN, TASK and LAK other states lie between the host's edges, so the cell's own gap is narrower.", "r²SCAN+rVV10": -1.29}, {"member": "6.25% of the S sites (2.3×10²¹ cm⁻³)", "note": "It lowers its site's symmetry to the point group m. Another site or form lies close, and the other methods might prefer it. In HSE06, r²SCAN, TASK and LAK it has a moment. In TASK a band edge isn't well defined. In HSE06, r²SCAN and LAK other states lie between the host's edges, so the cell's own gap is narrower.", "r²SCAN+rVV10": -1.16}]}, {"quantity": "the strain along c over the dopants' density, in Å³", "methods_and_checks": ["r²SCAN+rVV10 in VASP 6.6.1 (our patched build): the stress of an ordered supercell, relaxed at the undoped lattice, over the host's stiffness. Against measured lattices, for 17 dopants in Si, Ge, diamond, GaAs, GaSb and two oxides, the median error in the strain over the dopants' density was 0.25 Å³, or 9%, with every sign right, which passed our check. In those oxides, Nb's in SrTiO₃ was 1% too large, and Sn's in In₂O₃ 37% too small. It has no layered host."], "members": [{"member": "1% of the S sites (3.7×10²⁰ cm⁻³)", "note": "It lowers its site's symmetry to the point group m. Another site or form lies close, and the other methods might prefer it. In r²SCAN, TASK and LAK it has a moment. In r²SCAN a band edge isn't well defined. In TASK and LAK other states lie between the host's edges, so the cell's own gap is narrower.", "r²SCAN+rVV10": -0.66}, {"member": "2.08% of the S sites (7.7×10²⁰ cm⁻³)", "note": "It lowers its site's symmetry to the point group m. Another site or form lies close, and the other methods might prefer it. In r²SCAN, TASK and LAK it has a moment. In r²SCAN, TASK and LAK other states lie between the host's edges, so the cell's own gap is narrower.", "r²SCAN+rVV10": -0.86}, {"member": "6.25% of the S sites (2.3×10²¹ cm⁻³)", "note": "It lowers its site's symmetry to the point group m. Another site or form lies close, and the other methods might prefer it. In HSE06, r²SCAN, TASK and LAK it has a moment. In TASK a band edge isn't well defined. In HSE06, r²SCAN and LAK other states lie between the host's edges, so the cell's own gap is narrower.", "r²SCAN+rVV10": -1.28}]}]}